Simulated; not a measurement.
{"formula": "Sc3Rh3Ge2Si", "space_group": "P-62m", "property": "relaxed structure and formation energy", "method": {"name": "r²SCAN", "program": "dft", "known_error": "On alloys and other crystals with few anions or none in our tests, it missed measured formation enthalpies by 0.05 eV per atom and volumes by 1.5% on average. Its competing phases and elements may have used one too. Put on one zero, their energies agreed within 0.13 meV per atom in nine of ten, but about one magnetic run in fifty ended in another state."}, "notes": ["A learned potential took the relaxation's first steps, and DFT finished it. No distortion of lower symmetry was looked for, except any that an order of spins or orbitals brings, so the crystal may be unstable against one.", "The hull is built from a list of measured and predicted phases of these elements, in the same method. Most of those were relaxed by a learned potential and then loosely by DFT, which in a few left the potential's cell as it was.", "In our tests the cohesive energies of 22 transition metals missed by 0.4 eV per atom on average, and a compound carries its elements' errors in proportion.", "The states at the Fermi level are averaged over about 0.1 eV.", "Our list of phases has no other structure of this formula, so none was compared."], "structure": {"cell": {"a": 6.683, "c": 3.74}, "sites": [["Sc", "3f", 0.4143, 0, 0], ["Rh", "3g", 0.761, 0, 0.5], ["Ge", "2d", "1/3", "2/3", 0.5], ["Si", "1a", 0, 0, 0]], "relaxed_in": "r²SCAN", "before_relaxation": {"source": "a guess, made by putting other elements into another crystal's structure, and relaxing or resizing it with learned potentials", "space_group": "P-62m", "cell": {"a": 6.734, "c": 3.714}, "sites": [["Sc", "3f", 0.4106, 0, 0], ["Rh", "3g", 0.7613, 0, 0.5], ["Ge", "2d", "1/3", "2/3", 0.5], ["Si", "1a", 0, 0, 0]]}}, "values": {"formation_energy_eV_per_atom": -1.122, "energy_above_hull_meV_per_atom": 0, "cohesive_energy_eV_per_atom": 5.66, "band_gap_eV": 0.0, "states_at_fermi_level_per_eV_per_atom": 0.33, "unenhanced_sommerfeld_coefficient_mJ_per_K2_per_mol_of_atoms": 0.78, "density_g_per_cm3": 7.08, "volume_Å3_per_atom": 16.07, "magnetic_order": "none", "dimensions_of_bonding": 3, "is_polar": false, "nearest_neighbours_Å": {"Rh–Si": 2.46, "Rh–Ge": 2.6, "Sc–Ge": 2.75}, "neighbours": {"Sc": "4 Ge at 2.75 Å, 1 Si at 2.77 Å, 6 Rh (2 at 2.98 and 4 at 3.05 Å) and 4 Sc at 3.49 Å", "Rh": "2 Si at 2.46 Å, 2 Ge at 2.60 Å, 2 Rh at 2.77 Å and 6 Sc (2 at 2.98 and 4 at 3.05 Å)", "Ge": "3 Rh at 2.60 Å and 6 Sc at 2.75 Å", "Si": "6 Rh at 2.46 Å and 3 Sc at 2.77 Å"}, "shortest_distances_of_other_pairs_Å": {"Ge–Ge": 3.74, "Si–Si": 3.74}, "lowest_mixture_of_other_formulas": [{"formula": "ScRhGe", "space_group": "P-62m", "share_of_atoms": 0.667, "formation_energy_eV_per_atom": -1.055, "structure_is_from": "the Materials Project"}, {"formula": "ScRhSi", "space_group": "Pnma", "share_of_atoms": 0.333, "formation_energy_eV_per_atom": -1.174, "structure_is_from": "the Materials Project"}], "energy_above_that_mixture_meV_per_atom": -27}, "notes_on_the_results": {"notes": ["The formation energy is relative to hcp Sc (ferromagnetic in r²SCAN, unlike the real metal; the moments lower it by about 40 meV per atom), fcc Rh, diamond Ge and diamond Si.", "The relaxed crystal is itself among the listed phases, one built by analogy with a form of Sc₃Ru₃Ge₂Si.", "No lower state came from starting with parallel spins."]}, "run_times": {"relaxation_and_ground_state": ["The learned potential PET-MAD, first guess at the structure, which DFT may not use (9 atoms): 11 s on 4 vCPUs (AMD EPYC).", "r²SCAN single point, 5 runs (9 atoms): from 10 s (270 k-points, light settings) to 21 s (832 k-points) on 4 vCPUs (AMD EPYC), summing to 83 s.", "r²SCAN relaxation (9 atoms, 360 k-points, 6 steps): 18 s on 4 vCPUs (AMD EPYC).", "r²SCAN single point with band energies (9 atoms, 396 k-points, bands at 148 k-points): 11 s on 16 vCPUs (AMD EPYC).", "Together these used 10 vCPU-minutes."]}}